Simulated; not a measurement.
{"formula": "Cs2EuCl4", "space_group": "I4/mmm", "property": "magnetocrystalline anisotropy and orbital moments", "method": {"name": "r²SCAN with spin–orbit coupling, in the projected form, by second variation, and then self-consistently", "program": "dft", "known_error": "On insulators of Gd and Eu in our tests, the results that passed our checks missed the measured anisotropy by up to 0.4 meV for each such atom. r²SCAN has no unique form for spins that can tilt. On 60 random magnets with small cells, in the DFT code but with older PAW data and coarser k-meshes, the spin–orbit part in its multicollinear form, which we trust less, differed from the projected form's by a median of 21%, and had the other sign for 6."}, "notes": ["These values belong to the calculated collinear order, which may well not be the real one, and another order would have others.", "A half-filled f shell has next to no orbital moment, so its own anisotropy is small. In our tests on gadolinium and on compounds of it and of europium, the results that passed our checks missed the measured anisotropy by up to 0.4 meV for each such atom in insulators, in r²SCAN, and by up to 1.8 in metals, in PBEsol. Semilocal functionals put europium's filled f levels too high, so where they come near the Fermi level the miss can be larger. In our tests on its compounds they mostly came so near that no result passed them.", "The anisotropy is for 0 K, and includes the dipolar energy. We haven't tested the orbital moments against measurements.", "The remaining notes are on the crystal's structure and ground state.", "r²SCAN can make the volume of a compound of divalent Eu 5% too small.", "r²SCAN puts europium's filled 4f states too high, so the real gap may be much wider than r²SCAN's.", "r²SCAN+rVV10 can choose the wrong magnetic order, or give one to a crystal that really has none."], "caution": "Some of these results are doubtful; see the notes after them.", "values": {"anisotropy_constant_MJ_per_m3": 0.19, "anisotropy_energy_meV_per_magnetic_atom": 0.31, "easy_axis": "c", "direction_is_clear_of_the_known_error": false, "spin_magnetisation_T": 0.31, "orbital_moments_μB": {"spins along c": {"Eu": -0.003}, "spins along a": {"Eu": 0.0}}}, "structure": {"cell": {"a": 5.536, "c": 17.249}, "sites": [["Cs", "4e", 0, 0, 0.3588], ["Eu", "2a", 0, 0, 0], ["Cl", "4c", 0, 0.5, 0], ["Cl", "4e", 0, 0, 0.1638]], "relaxed_in": "r²SCAN+rVV10", "starting_structure": "a calculated one, made by putting other elements into a structure from the Materials Project or the Crystallography Open Database and relaxing it with the learned potential PET-OMat"}, "ground_state": {"method": "r²SCAN+rVV10", "program": "dft", "energy_above_hull_meV_per_atom": 25, "magnetic_order": "ferromagnetic", "kind_of_order_is_decided_in_this_method": false}, "notes_on_the_results": {"notes": ["Spin–orbit coupling is added to the collinear state by second variation, and then self-consistently. In r²SCAN the spin moments within atomic spheres are Eu 6.83 μB. Without spin–orbit coupling, and on a rough k-mesh, the gap is about 1.1 eV. With the coupling, the narrowest in the self-consistent runs is 0.78 eV.", "The easy axis comes out as c. Spins at right angles to it, along a, cost 0.309 meV per magnetic atom more, so K = 0.188 MJ/m³, to within about 0.004 from the k-points and their smearing. K is less than semilocal functionals can miss by for half-filled f shells, so which direction is easier isn't settled.", "In meV per magnetic atom, the energy along a less that along c is made of +0.337 from spin–orbit coupling in second variation, +0.015 from making it self-consistent and −0.043 from the dipolar fields between the atoms (without a sample's shape). Half the change in each element's spin–orbit energy is Cs −0.006, Eu +0.371, Cl −0.007. That splits what two elements cause together equally between them, and would add up to the first part if second order were exact.", "Orbital moments are means over a site's atoms, projected on orthogonalised (Löwdin) atomic orbitals, in second variation, and positive where parallel to the atom's spin.", "The anisotropy field 2|K|/M would be 1.53 T and the hardness 1.57, but no field, magnetic hardness or energy product is given as a value, since K's sign isn't settled.", "The dipolar part is summed over the spin density of the run without spin–orbit coupling. It leaves out each atom's field on itself, taking an atom to be all the points that lie nearest to it.", "In its projected form, r²SCAN sees the spin density only along the direction that is being tested, so a tilt of the spins away from that direction has no exchange field.", "The finest k-mesh has 600 points, with a smearing of 0.05 eV. The directions are compared by their free energies at that smearing. The PAW data and the cutoff, of 396 eV, are the defaults of the DFT code.", "The remaining notes are on the crystal's structure and ground state.", "The magnetic order is undecided, since the lowest states are too close to rank with confidence."]}, "run_times": {"this_property": ["r²SCAN single point (7 atoms, 75 k-points, spin-polarised): 8 s on 8 vCPUs (Intel Xeon).", "NumPy and SciPy, dipolar sum over the spin density: 4 s on 8 vCPUs (Intel Xeon).", "r²SCAN single point with force-theorem magnetic anisotropy, continued from the converged state (7 atoms, 75 k-points, 600-point k-mesh for the non-self-consistent bands, spin-polarised): 54 s on 8 vCPUs (Intel Xeon).", "r²SCAN+SOC single point, 2 runs (7 atoms, 600 k-points, non-collinear): 64 s to 1.7 min each on 8 vCPUs (Intel Xeon).", "Together these used 31 vCPU-minutes."]}}